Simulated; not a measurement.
{"formula": "CsNa2TiBr6", "space_group": "P1", "property": "magnetic ground state among collinear orders", "method": {"name": "r²SCAN+U+rVV10 (U = 1.4 eV on Ti)", "program": "dft", "known_error": "On oxides and halides with a U in our tests, it told rightly whether a magnet has a net moment or is an antiferromagnet in 158 of 184, missed measured ordered moments by 0.3 μB on average, and gave an order to 10 of 11 that really have none. Its competing phases and elements may have used any of our builds. Put on one zero, their energies agreed within 0.13 meV per atom in nine of ten, but about one magnetic run in fifty ended in another state."}, "notes": ["The moments are spins alone, and a site's is that within a sphere whose radius is about 0.4 of its atom's shortest bond.", "In our tests on five chlorides and bromides, the gap in r²SCAN with a U was up to 1.5 eV too narrow.", "A U can give moments to a compound with one d electron that really has none, as it does the metal SrVO₃, and VO₂, whose ions really pair."], "caution": "Some of these results are doubtful; see the notes after them.", "values": {"magnetic_order": "ferromagnetic", "kind_of_order_is_decided_in_this_method": false, "net_moment_μB_per_formula_unit": 1.0, "magnetisation_T": 0.037, "site_moments_μB": {"Ti": 0.9}, "list_of_orders": [{"order": "parallel spins", "energy_meV_per_magnetic_atom": 0}, {"order": "spins opposed in all of the Ti–Ti pairs at 7.36 Å and all at 7.95 Å", "energy_meV_per_magnetic_atom": 0.0}, {"order": "spins opposed in half of the Ti–Ti pairs at 7.36 Å and none at 7.95 Å", "energy_meV_per_magnetic_atom": 0.1}, {"order": "spins opposed in half of the Ti–Ti pairs at 7.36 Å and all at 7.95 Å", "energy_meV_per_magnetic_atom": 0.1}]}, "structure": {"cell": {"a": 7.352, "b": 7.36, "c": 7.949, "alpha": 62.69, "beta": 62.6, "gamma": 60.2}, "sites": [["Cs", "1a", 0, 0, 0], ["Na", "1a", 0.2087, 0.2029, 0.3783], ["Na", "1a", 0.7323, 0.7409, 0.7884], ["Ti", "1a", 0.5485, 0.5489, 0.3525], ["Br", "1a", 0.1675, 0.7601, 0.5694], ["Br", "1a", 0.423, 0.5189, 0.1122], ["Br", "1a", 0.4851, 0.1711, 0.5754], ["Br", "1a", 0.5187, 0.9447, 0.1114], ["Br", "1a", 0.7602, 0.4911, 0.573], ["Br", "1a", 0.9451, 0.4239, 0.1125]], "relaxed_in": "r²SCAN+U+rVV10 (U = 1.4 eV on Ti)", "starting_structure": "a calculated one from the Alexandria database"}, "ground_state": {"method": "r²SCAN+U+rVV10", "program": "dft", "energy_above_hull_meV_per_atom": 78}, "notes_on_the_results": {"notes": ["By their coarse meshes of k-points, the list's energies can be several meV off.", "The magnetic order is undecided, since the lowest states are too close to rank with confidence. One of them has opposed spins and no net moment, and the values are for another. The spins lie 7.4 Å or more apart and hardly couple, so they would be paramagnetic at all but the lowest temperatures.", "This is the lowest state found from nine collinear starts. The list's distances and energies, per Ti, are from rougher runs with fewer k-points, on the structure relaxed from parallel spins. With the full k-points, and relaxed only where that promised a gain, the best other state lies within 0.1 meV per Ti of it. The gap depends on the order: in r²SCAN+U+rVV10 and on the same k-points, another state, with opposed spins and no net moment, has a gap that is 0.10 eV wider. The list leaves out further states, from +0.2 up.", "The electrons with a U may settle in several states, and this is the lowest that a search found in this cell."]}}